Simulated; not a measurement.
{"formula": "Sc3Se2S", "space_group": "Immm", "property": "orbital make-up of the electronic states", "method": {"name": "r²SCAN, with Löwdin's projections of the states", "program": "our DFT code", "known_error": "In our tests on 61 crystals, our DFT code and VASP agreed within 0.05 eV on a centre and 1 point on a share nine times in ten, but another choice of orbitals often changes a share by 10 to 60% of itself, and typically moves a centre by 0.1 eV, or by 0.3 for an early metal's d and 0.7 for a metal's p."}, "notes": ["Our DFT code projects the states on free atoms' orbitals, made orthogonal by Löwdin's method, and our own script averages over energy, so counts and shares are approximate.", "A shell's centre is the mean energy of the middle 80% of its filled states, over all its element's atoms, and its marks are the means around their 10% and 90% points. Its count includes its share of the bonds, so a formally empty shell has one too.", "Energies are from the Fermi level, and states are counted down to −17 eV. A shell may have gaps between its marks, so its centre is a mean and needn't be a level. Weight in a distant band can pull a mark far out, and the centre too.", "Densities of states are of both spins, and are converged to about 5%, except beside narrow peaks and in dips. Those at the Fermi level are averaged over about 0.1 eV, so beside a steep edge they take in its tail.", "The rest of the states lies in shells that aren't named, such as most elements' outer s, or in no orbital, as between the atoms. Most metals' empty p shells aren't projected on, so their neighbours' counts and shares take in part of that weight.", "The d shell of Sc is wide enough to take in part of the neighbours' states, so its weight in the filled states and at the Fermi level can be too high.", "These states are calculated without spin–orbit coupling, which would split Se 4p."], "structure": {"cell": {"a": 3.806, "b": 5.341, "c": 11.526}, "sites": [["Sc", "2a", 0, 0, 0], ["Sc", "4i", 0, 0, 0.3548], ["Se", "4j", 0.5, 0, 0.1719], ["S", "2d", 0.5, 0, 0.5]], "relaxed_in": "r²SCAN", "starting_structure": "a calculated one from the Alexandria database"}, "values": {"filled_shells": {"Sc 3d": {"electrons_per_atom": 2.0, "centre_eV": -3.31, "lower_mark_eV": null, "upper_mark_eV": -0.3}, "Se 4p": {"electrons_per_atom": 4.8, "centre_eV": -5.07, "lower_mark_eV": -6.7, "upper_mark_eV": -3.9}, "S 3p": {"electrons_per_atom": 4.7, "centre_eV": -5.85, "lower_mark_eV": -6.9, "upper_mark_eV": -4.7}}, "states_at_the_fermi_level_per_eV_per_atom": 0.5, "mean_states_per_eV_per_atom_in_ranges_from_the_fermi_level": {"−1.5 to 0 eV": 0.31, "−0.3 to 0 eV": 0.45, "0 to 0.3 eV": 0.58, "0 to 1.5 eV": 1.05}, "shares_at_the_fermi_level_percent": {"Sc 3d": 87, "Se 4p": 4, "S 3p": 1, "the rest": 8}, "states_at_the_fermi_level_per_eV_per_atom_of_its_element": {"Sc 3d": 0.86, "Se 4p": 0.063, "S 3p": 0.036}}, "ground_state": {"method": "r²SCAN", "program": "our DFT code", "energy_above_hull_meV_per_atom": 47, "magnetic_order": "none"}, "notes_on_the_results": {"notes": ["Part of Sc 3d lies far down, among the s bands, which pull its lower mark down to −9.3 eV, so that isn't given as a value.", "Within 1.5 eV of the Fermi level the density of states, per eV and atom and averaged over about 0.1 eV, is highest (1.93) at the upper end of that range. Within 1.5 eV of the Fermi level it is lowest (0.10) at the lower end of that range."]}, "run_times": {"this_property": ["Our DFT code, r²SCAN single point with density of states (6 atoms, 10×10×10 k-mesh, 18×18×18 k-mesh for the density of states): 22 s on 16 vCPUs (AMD EPYC)."]}}